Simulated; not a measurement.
{"material": "amorphous SiO₂/largely crystalline HfO₂ with an oxide layer of 75% Ta and 25% Nb", "family": "dipole layers between amorphous silica and largely crystalline hafnia", "design": {"dopant": "Ta", "codopant": "Nb", "share": 25}, "added_cations_1e14_per_cm2": {"Nb": 1.81, "Ta": 5.44}, "method": "Learned potentials made this structure. NEP89 quenched the two films, and PET-MAD relaxed them, and then, with every mass set to 25 u, melted the middle of the stack at 5000 K, held it at 3200 K for 4.5 ps, cooled it to 1400 K in 9 ps and then to 100 K, and relaxed it. r²SCAN at 500 eV (PAW, Γ point, dipole correction) then relaxed it for up to 12 steps, towards 0.12 eV/Å. Atoms tagged 0 stayed where the potentials put them, and those tagged 2 moved as one body. The undoped stacks' and crystalline oxides' values were calculated beforehand in the DFT code, with the same PAW files. A threshold shift is the vacuum step of a blank, which is the same stack with a layer of HfO₂, less this stack's.", "check_against_measurements": "This method missed its check: for six elements, differences between mean shifts were 0.32 V off, where 0.25 was allowed and predicting no change gives 0.44. That supports a large change's direction, and not its size. The other quantities are unchecked. No measured shift was compared for Nb.", "limits": "There is no silicon channel, gate metal or fixed charge, and the layer was put at the interface by hand. The potentials have no explicit long-range electrostatics. PET-MAD's energies favour large dipoles more than r²SCAN's do, so it probably exaggerates differences between layers. The slab's free faces can set its gap. The melt's height is fixed by an assumed volume for each oxide, which the added thickness mostly repeats.", "note": "This is one small glass. Its step scatters from glass to glass by 0.6 to 1.2 V, depending on the layer, so only the mean of many is a prediction. A state's shares are as the DFT code divides it among the atoms, and another division would give other shares.", "zero_of_the_shifts": "The blank only adds HfO₂ to HfO₂, which should shift nothing, yet its vacuum step lies 0.26 ± 0.05 V from that of the stack with no layer, for an unknown cause. So the zero of these shifts is unsure by about that much, and those from the blank were mostly more negative than the measured ones. This layer's mean shift is negative from the blank and positive from the stack with no layer, so the calculation doesn't show which way it moves a threshold.", "threshold_shift_of_all_cells_V": {"mean": -0.196, "standard_error": 0.076, "cells": 127, "mean_from_the_stack_with_no_layer": 0.067}, "r2SCAN": {"vacuum_step_hafnia_less_silica_eV": -0.887, "slab_gap_eV": 3.428, "highest_filled_state_shares": {"O": 0.95, "Si": 0.0, "Hf": 0.05, "Ta": 0.0, "Nb": 0.0}, "lowest_empty_state_shares": {"O": 0.32, "Si": 0.0, "Hf": 0.09, "Ta": 0.03, "Nb": 0.56}, "threshold_shift_V": -0.502, "largest_force_left_eV_per_angstrom": 0.078, "dopants": {"Nb": {"effective_coordination_number": 5.67, "oxygen_bond_angstrom": 1.968, "share_of_its_oxygens_on_Si": 0.33, "share_of_its_oxygens_on_Hf": 0.67}, "Ta": {"effective_coordination_number": 5.02, "oxygen_bond_angstrom": 1.929, "share_of_its_oxygens_on_Si": 0.31, "share_of_its_oxygens_on_Hf": 0.46}}, "Si_O_Si_bridges": 42, "oxygens_on_one_Si": 12, "O_O_bonds": 0}, "structure_from_the_learned_potentials": {"cell_angstrom": [10.5, 10.5, 30.0], "elements": "O O O Si O O Si Si O O O O O O Si O O Si Si O O O Si O O Si Si Si Si O O O Si Si O O O O O O O O O Si O Si O O O O O O Si Si Si O Si O Si O Si O O Si O Si Si O O O O O O O Hf O O O Hf O O O Hf O O O O Hf Hf Hf O Hf Hf Hf O Hf Hf O Hf O Hf Hf O O O Hf Hf O O O O O Hf O O O Hf O O O Hf Hf O Hf O Hf Hf O O O O O O O O O Hf O O O O O O O O Ta O O Ta O Nb O O O O O O Nb Ta O O O O O Ta O O Ta O O O Ta", "tags": "0010101110110011100001100000111101010111100011001100110001111111000011002121222112111212221121211121112122122111121222122221211111122211222212121111111111111111111111111111", "positions_angstrom": [[1.993, 1.491, 8.958], [4.124, 2.274, 7.561], [3.45, 8.288, 10.632], [9.264, 4.665, 6.037], [9.057, 0.508, 11.01], [5.684, 2.677, 5.53], [6.213, 10.094, 8.903], [5.271, 4.322, 13.129], [8.778, 2.768, 9.527], [8.797, 4.752, 7.592], [7.502, 7.532, 13.456], [0.528, 5.802, 9.911], [2.145, 7.383, 8.021], [10.11, 0.345, 8.714], [5.229, 4.652, 10.164], [7.067, 0.253, 12.81], [0.079, 4.374, 12.29], [0.971, 0.713, 7.951], [4.201, 2.12, 5.956], [4.209, 0.537, 5.593], [8.827, 8.846, 6.047], [6.551, 9.984, 19.055], [8.684, 1.089, 9.545], [0.707, 1.694, 6.668], [6.186, 9.282, 6.026], [2.077, 8.446, 6.789], [9.853, 7.606, 6.356], [4.667, 9.713, 6.414], [5.612, 10.078, 13.085], [1.536, 6.772, 15.822], [8.287, 5.023, 13.327], [3.894, 3.78, 9.582], [0.854, 7.152, 8.986], [8.764, 6.57, 13.423], [7.365, 2.613, 7.661], [5.743, 4.074, 11.591], [4.688, 10.034, 8.003], [5.997, 8.712, 9.73], [1.751, 9.206, 12.459], [0.945, 8.303, 10.134], [5.521, 9.346, 14.554], [10.065, 7.369, 7.983], [2.804, 2.816, 5.382], [7.881, 3.848, 8.578], [6.892, 0.835, 9.748], [9.326, 3.769, 13.243], [1.689, 9.894, 7.393], [1.978, 3.761, 7.659], [9.564, 6.7, 14.864], [5.058, 6.297, 10.444], [3.549, 8.567, 6.113], [7.71, 10.076, 8.05], [8.522, 0.91, 12.485], [0.412, 5.814, 11.573], [2.926, 2.761, 8.528], [8.186, 3.61, 5.364], [1.425, 3.113, 6.274], [5.382, 8.657, 12.201], [0.176, 7.604, 15.654], [2.359, 0.393, 14.968], [5.012, 7.912, 10.756], [9.746, 6.826, 12.149], [9.667, 0.35, 13.503], [2.017, 8.09, 11.331], [9.304, 6.249, 5.62], [7.235, 2.443, 6.038], [7.643, 9.903, 6.439], [7.726, 0.898, 5.748], [6.587, 4.576, 9.214], [9.322, 2.772, 18.799], [0.268, 4.088, 5.704], [0.856, 7.983, 5.805], [8.307, 4.8, 24.584], [9.483, 8.314, 20.981], [1.763, 3.047, 24.208], [9.312, 4.761, 21.037], [8.305, 1.301, 24.579], [0.292, 10.048, 22.822], [9.678, 8.297, 23.109], [6.948, 1.281, 20.807], [9.381, 9.859, 19.008], [0.29, 3.049, 22.82], [5.524, 8.296, 19.411], [1.657, 7.087, 18.621], [4.174, 6.656, 18.802], [3.014, 10.055, 22.624], [4.142, 8.359, 20.892], [1.764, 10.048, 24.21], [1.764, 6.547, 24.203], [7.014, 6.548, 24.211], [2.186, 1.745, 17.601], [2.758, 3.152, 20.567], [4.43, 8.3, 23.106], [2.701, 10.114, 20.47], [3.058, 8.3, 24.576], [8.032, 10.038, 20.547], [8.113, 6.416, 20.586], [7.58, 2.204, 16.248], [7.011, 3.047, 24.208], [3.15, 8.852, 16.892], [8.161, 3.056, 20.449], [8.326, 6.593, 17.301], [0.615, 1.299, 24.636], [0.502, 3.983, 17.063], [3.058, 4.797, 24.574], [9.678, 1.298, 23.108], [0.038, 1.09, 18.936], [5.867, 8.302, 24.636], [5.54, 3.047, 22.818], [9.46, 1.222, 20.876], [1.627, 1.474, 20.292], [6.864, 4.815, 20.578], [5.473, 1.305, 19.388], [3.016, 6.55, 22.62], [4.478, 0.747, 13.064], [5.542, 6.55, 22.822], [4.425, 1.297, 23.108], [0.617, 4.801, 24.634], [4.123, 3.068, 19.118], [8.266, 10.048, 22.625], [7.013, 10.048, 24.208], [9.676, 4.798, 23.109], [8.308, 8.298, 24.582], [5.454, 4.678, 19.134], [0.617, 8.295, 24.634], [2.724, 6.492, 20.413], [3.428, 0.352, 16.879], [5.629, 4.352, 17.055], [0.469, 8.952, 14.861], [4.128, 1.226, 20.998], [6.908, 8.201, 20.83], [8.264, 6.548, 22.626], [0.292, 6.548, 22.814], [5.866, 4.798, 24.633], [1.55, 8.263, 20.783], [1.717, 4.787, 20.316], [4.429, 4.798, 23.104], [5.864, 1.298, 24.634], [3.011, 3.044, 22.621], [3.057, 1.3, 24.584], [4.206, 4.932, 20.906], [8.262, 3.052, 22.624], [4.004, 10.195, 18.918], [5.544, 10.049, 22.815], [5.987, 3.423, 14.298], [5.829, 2.816, 16.121], [9.4, 6.746, 19.077], [6.788, 6.662, 18.753], [3.107, 2.044, 13.731], [1.678, 1.419, 12.713], [0.196, 8.281, 19.326], [9.668, 3.324, 14.759], [4.421, 6.928, 15.741], [6.633, 2.967, 19.007], [3.766, 3.668, 13.054], [5.345, 5.883, 13.524], [8.444, 4.728, 17.028], [0.983, 10.35, 13.709], [5.873, 7.444, 14.579], [9.964, 7.904, 17.066], [1.817, 3.174, 14.749], [8.547, 2.528, 12.559], [5.263, 1.213, 17.263], [3.936, 2.243, 15.606], [9.314, 2.99, 16.64], [1.323, 9.864, 18.88], [10.17, 1.334, 16.942], [2.145, 3.405, 16.554], [1.812, 6.592, 11.977], [6.984, 7.351, 16.038], [3.069, 4.932, 17.044], [3.016, 6.962, 17.0]]}, "structure_after_r2SCAN": {"cell_angstrom": [10.5, 10.5, 30.0], "elements": "O O O Si O O Si Si O O O O O O Si O O Si Si O O O Si O O Si Si Si Si O O O Si Si O O O O O O O O O Si O Si O O O O O O Si Si Si O Si O Si O Si O O Si O Si Si O O O O O O O Hf O O O Hf O O O Hf O O O O Hf Hf Hf O Hf Hf Hf O Hf Hf O Hf O Hf Hf O O O Hf Hf O O O O O Hf O O O Hf O O O Hf Hf O Hf O Hf Hf O O O O O O O O O Hf O O O O O O O O Ta O O Ta O Nb O O O O O O Nb Ta O O O O O Ta O O Ta O O O Ta", "tags": "0010101110110011100001100000111101010111100011001100110001111111000011002121222112111212221121211121112122122111121222122221211111122211222212121111111111111111111111111111", "positions_angstrom": [[1.993, 1.491, 8.958], [4.124, 2.274, 7.561], [3.5, 8.249, 10.576], [9.264, 4.665, 6.037], [9.008, 0.393, 10.946], [5.684, 2.677, 5.53], [6.198, 10.087, 8.902], [5.396, 4.147, 13.028], [8.757, 2.751, 9.532], [8.797, 4.752, 7.592], [7.611, 7.383, 13.344], [0.592, 5.755, 9.838], [2.145, 7.383, 8.021], [10.11, 0.345, 8.714], [5.25, 4.608, 10.12], [7.125, 0.129, 12.819], [0.2, 4.254, 12.177], [0.971, 0.713, 7.951], [4.201, 2.12, 5.956], [4.209, 0.537, 5.593], [8.827, 8.846, 6.047], [6.745, 9.736, 18.901], [8.657, 1.062, 9.516], [0.707, 1.694, 6.668], [6.186, 9.282, 6.026], [2.077, 8.446, 6.789], [9.853, 7.606, 6.356], [4.667, 9.713, 6.414], [5.685, 9.925, 13.074], [1.694, 6.549, 15.673], [8.422, 4.867, 13.267], [3.89, 3.763, 9.577], [0.854, 7.152, 8.986], [8.873, 6.422, 13.336], [7.365, 2.613, 7.661], [5.856, 3.969, 11.48], [4.688, 10.034, 8.003], [6.016, 8.681, 9.696], [1.876, 9.113, 12.448], [0.961, 8.272, 10.152], [5.606, 9.183, 14.538], [10.065, 7.369, 7.983], [2.804, 2.816, 5.382], [7.881, 3.848, 8.578], [6.843, 0.844, 9.725], [9.479, 3.631, 13.154], [1.689, 9.894, 7.393], [1.978, 3.761, 7.659], [9.7, 6.542, 14.762], [5.078, 6.238, 10.429], [3.549, 8.567, 6.113], [7.71, 10.076, 8.05], [8.572, 0.777, 12.452], [0.511, 5.712, 11.493], [2.926, 2.761, 8.528], [8.186, 3.61, 5.364], [1.425, 3.113, 6.274], [5.449, 8.518, 12.181], [0.348, 7.411, 15.54], [2.454, 0.263, 14.882], [5.053, 7.847, 10.714], [9.835, 6.701, 12.061], [9.718, 0.175, 13.437], [2.084, 8.021, 11.296], [9.304, 6.249, 5.62], [7.235, 2.443, 6.038], [7.643, 9.903, 6.439], [7.726, 0.898, 5.748], [6.573, 4.596, 9.131], [9.482, 2.476, 18.611], [0.268, 4.088, 5.704], [0.856, 7.983, 5.805], [8.517, 4.547, 24.411], [9.691, 8.074, 20.813], [1.973, 2.794, 24.035], [9.502, 4.5, 20.857], [8.515, 1.048, 24.407], [0.501, 9.795, 22.65], [9.888, 8.044, 22.937], [7.145, 1.037, 20.636], [9.57, 9.614, 18.835], [0.499, 2.796, 22.648], [5.738, 8.042, 19.262], [1.838, 6.824, 18.482], [4.37, 6.436, 18.66], [3.224, 9.802, 22.452], [4.349, 8.127, 20.728], [1.974, 9.795, 24.038], [1.974, 6.294, 24.031], [7.224, 6.295, 24.039], [2.393, 1.448, 17.492], [2.965, 2.898, 20.4], [4.64, 8.047, 22.934], [2.904, 9.866, 20.306], [3.268, 8.047, 24.404], [8.235, 9.801, 20.377], [8.3, 6.14, 20.423], [7.814, 1.998, 16.03], [7.22, 2.794, 24.036], [3.259, 8.63, 16.75], [8.353, 2.8, 20.272], [8.522, 6.358, 17.15], [0.825, 1.046, 24.464], [0.747, 3.678, 17.02], [3.268, 4.544, 24.402], [9.887, 1.045, 22.936], [0.255, 0.825, 18.756], [6.076, 8.049, 24.464], [5.75, 2.794, 22.646], [9.664, 0.97, 20.705], [1.828, 1.222, 20.136], [7.046, 4.556, 20.404], [5.677, 1.06, 19.215], [3.226, 6.297, 22.448], [4.544, 0.574, 13.004], [5.752, 6.297, 22.649], [4.635, 1.044, 22.936], [0.827, 4.548, 24.461], [4.297, 2.826, 18.912], [8.475, 9.796, 22.453], [7.223, 9.795, 24.036], [9.886, 4.546, 22.936], [8.518, 8.045, 24.409], [5.637, 4.439, 18.955], [0.827, 8.042, 24.462], [2.924, 6.239, 20.262], [3.641, 0.104, 16.717], [5.849, 4.121, 16.875], [0.607, 8.787, 14.789], [4.335, 0.99, 20.822], [7.118, 7.948, 20.665], [8.474, 6.295, 22.453], [0.502, 6.295, 22.642], [6.076, 4.545, 24.461], [1.747, 8.0, 20.632], [1.922, 4.537, 20.17], [4.639, 4.545, 22.932], [6.074, 1.045, 24.462], [3.221, 2.791, 22.449], [3.266, 1.047, 24.412], [4.41, 4.671, 20.732], [8.472, 2.799, 22.452], [4.195, 9.969, 18.74], [5.754, 9.796, 22.643], [6.134, 3.21, 14.144], [6.046, 2.573, 15.966], [9.594, 6.478, 18.931], [6.985, 6.399, 18.593], [3.2, 1.905, 13.636], [1.724, 1.31, 12.664], [0.375, 8.026, 19.184], [9.914, 3.176, 14.64], [4.597, 6.722, 15.67], [6.816, 2.725, 18.833], [3.889, 3.504, 12.928], [5.469, 5.702, 13.443], [8.687, 4.503, 16.89], [1.048, 10.234, 13.679], [6.001, 7.265, 14.488], [10.162, 7.689, 16.971], [2.016, 3.059, 14.707], [8.662, 2.392, 12.518], [5.498, 0.964, 17.088], [4.119, 2.026, 15.488], [9.545, 2.755, 16.5], [1.51, 9.601, 18.748], [10.388, 1.078, 16.75], [2.411, 3.161, 16.509], [1.902, 6.502, 11.9], [7.149, 7.112, 15.908], [3.274, 4.726, 16.976], [3.158, 6.74, 16.885]]}, "run_times": ["melt and quench of 2 cells with the learned potential PET-MAD, 64 runs (172 atoms): 3,466 to 6,627 s each on 4 vCPUs (AMD EPYC, Intel Xeon).", "r²SCAN relaxation, 128 runs (172 atoms): 137 to 808 s each on 16 vCPUs (AMD EPYC, Intel Xeon).", "HSE06 single point, 4 runs (172 atoms): 474 to 618 s each on 16 vCPUs (AMD EPYC)."]}